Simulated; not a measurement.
{"formula": "Au5GaBi", "space_group": "P4/mmm", "property": "relaxed structure and formation energy", "method": {"name": "r²SCAN", "program": "dft", "known_error": "On alloys and other crystals with few anions or none in our tests, it missed measured formation enthalpies by 0.05 eV per atom and volumes by 1.5% on average. Its competing phases and elements may have used any of our builds. Put on one zero, their energies agreed within 0.13 meV per atom in nine of ten, but about one magnetic run in fifty ended in another state."}, "notes": ["A learned potential took the relaxation's first steps, and DFT finished it. No distortion of lower symmetry was looked for, except any that an order of spins or orbitals brings, so the crystal may be unstable against one.", "The values with spin–orbit coupling rest on a further run, with no atom moved. All the others leave it out. In our tests on four compounds of Pb, formation energies lay 0.12 eV per atom below measured enthalpies on average without the coupling, and 0.03 below with it.", "The hull is built from a list of measured and predicted phases of these elements, in the same method. Most of those were relaxed by a learned potential and then loosely by DFT, which in a few left the potential's cell as it was.", "In our tests the cohesive energies of 22 transition metals missed by 0.4 eV per atom on average, and a compound carries its elements' errors in proportion.", "Without spin–orbit coupling, which lowers free atoms of Tl, Pb, Bi and Po, the cohesive energy is too high.", "The states at the Fermi level are averaged over about 0.1 eV.", "A label such as Au1 counts that element's sites, in the structure's order.", "The formation energy is relative to fcc Au, α-Ga and rhombohedral Bi.", "Our list of phases has no other structure of this formula, so none was compared."], "structure": {"cell": {"a": 4.073, "c": 8.547}, "sites": [["Au", "1a", 0, 0, 0], ["Au", "4i", 0, 0.5, 0.2395], ["Ga", "1c", 0.5, 0.5, 0], ["Bi", "1b", 0, 0, 0.5]], "relaxed_in": "r²SCAN", "before_relaxation": {"source": "a calculated one from the Alexandria database", "space_group": "P4/mmm", "cell": {"a": 4.024, "c": 9.023}, "sites": [["Au", "1a", 0, 0, 0], ["Au", "4i", 0, 0.5, 0.2435], ["Ga", "1c", 0.5, 0.5, 0], ["Bi", "1b", 0, 0, 0.5]]}}, "values": {"formation_energy_eV_per_atom": 0.03, "energy_above_hull_meV_per_atom": 100, "cohesive_energy_eV_per_atom": 3.15, "band_gap_eV": 0.0, "states_at_fermi_level_per_eV_per_atom": 0.35, "unenhanced_sommerfeld_coefficient_mJ_per_K2_per_mol_of_atoms": 0.84, "density_g_per_cm3": 14.8, "volume_Å3_per_atom": 20.26, "magnetic_order": "none", "formation_energy_with_spin_orbit_eV_per_atom": 0.05, "band_gap_with_spin_orbit_eV": 0.0, "states_at_fermi_level_with_spin_orbit_per_eV_per_atom": 0.35, "dimensions_of_bonding": 3, "is_polar": false, "nearest_neighbours_Å": {"Au–Au": 2.88, "Au–Ga": 2.88, "Au–Bi": 3.02}, "neighbours": {"Au1": "4 Ga at 2.88 Å and 8 Au at 2.89 Å [cuboctahedron]", "Au2": "6 Au (4 at 2.88 and 2 at 2.89 Å), 2 Ga at 2.89 Å and 2 Bi at 3.02 Å", "Ga": "12 Au (4 at 2.88 and 8 at 2.89 Å) [cuboctahedron]", "Bi": "8 Au at 3.02 Å"}, "lowest_mixture_of_other_formulas": [{"formula": "Au3Ga2", "space_group": "Pnma", "share_of_atoms": 0.357, "formation_energy_eV_per_atom": -0.187, "structure_is_from": "Alexandria"}, {"formula": "Au", "share_of_atoms": 0.357}, {"formula": "AuBi", "space_group": "P6_3/mmc", "share_of_atoms": 0.286, "formation_energy_eV_per_atom": -0.012, "structure_is_from": "Alexandria"}], "energy_above_that_mixture_meV_per_atom": 100}, "notes_on_the_results": {"notes": ["No lower state came from starting with parallel spins."]}, "run_times": {"relaxation_and_ground_state": ["The learned potential PET-MAD, first guess at the structure, which DFT may not use (7 atoms): 9 s on 4 vCPUs (AMD EPYC).", "r²SCAN single point, 5 runs (7 atoms): from 4 s (216 k-points, light settings) to 14 s (64 k-points, spin-polarised) on 4 vCPUs, summing to 40 s.", "r²SCAN relaxation (7 atoms, 294 k-points, 6 steps): 38 s on 4 vCPUs (Intel Xeon).", "r²SCAN relaxation (7 atoms, 576 k-points, 7 steps): 8 s on 16 vCPUs (AMD EPYC).", "r²SCAN single point with band energies (7 atoms, 294 k-points, bands at 160 k-points): 17 s on 4 vCPUs (Intel Xeon).", "r²SCAN single point with density of states (7 atoms, 128 k-points, 1,024-point k-mesh for the density of states): 25 s on 4 vCPUs (Intel Xeon).", "r²SCAN+SOC single point with density of states (7 atoms, 128 k-points, 1,024-point k-mesh for the density of states): 12 s on 16 vCPUs (AMD EPYC).", "Together these used 14 vCPU-minutes."]}}